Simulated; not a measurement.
{"formula": "AuScO2", "space_group": "P6_3/mmc", "property": "orbital make-up of the electronic states", "method": {"name": "r²SCAN, with Löwdin's projections of the states", "program": "our DFT code", "known_error": "In our tests on 61 crystals, our DFT code and VASP agreed within 0.05 eV on a centre and 1 point on a share nine times in ten, but another choice of orbitals often changes a share by 10 to 60% of itself, and typically moves a centre by 0.1 eV, or by 0.3 for an early metal's d and 0.7 for a metal's p."}, "notes": ["Our DFT code projects the states on free atoms' orbitals, made orthogonal by Löwdin's method, and our own script averages over energy, so counts and shares are approximate.", "A shell's centre is the mean energy of the middle 80% of its filled states, over all its element's atoms, and its marks are the means around their 10% and 90% points. Its count includes its share of the bonds, so a formally empty shell has one too.", "What a shell has below the lowest energy that is counted, as in the 2s bands of N, O and F, is left out, so its count can be short.", "Energies are from the valence-band top, and states are counted down to −12 eV. A shell may have gaps between its marks, so its centre is a mean and needn't be a level. Weight in a distant band can pull a mark far out, and the centre too.", "The shares of the highest filled and the lowest empty state are means over any states that are degenerate with them. Those within 0.3 eV can differ, since a flatter band nearby can outweigh that state.", "The d shell of Sc is wide enough to take in part of the neighbours' states, so its weight in the filled states can be too high.", "These states are calculated without spin–orbit coupling, which would split Au 5d.", "The remaining notes are on the crystal's structure and ground state.", "In our tests on compounds of Rh, Ir, Pd, Pt or Au with oxygen or a halogen, the gap in r²SCAN was typically 30 to 50% narrower than HSE06's, which may itself be too wide.", "With spin–orbit coupling a gap in r²SCAN is usually too narrow, so it needn't be nearer the real one than the gap without."], "caution": "Some of these results are doubtful; see the notes after them.", "structure": {"cell": {"a": 3.236, "c": 12.168}, "sites": [["Au", "2c", "1/3", "2/3", 0.25], ["Sc", "2a", 0, 0, 0], ["O", "4f", "1/3", "2/3", 0.082]], "relaxed_in": "r²SCAN", "starting_structure": "a calculated one from the Materials Project"}, "values": {"filled_shells": {"Au 5d": {"electrons_per_atom": 9.5, "centre_eV": -2.85, "lower_mark_eV": -5.3, "upper_mark_eV": -1.2}, "Sc 3d": {"electrons_per_atom": 1.2, "centre_eV": -4.41, "lower_mark_eV": -6.3, "upper_mark_eV": -1.8}, "O 2p": {"electrons_per_atom": 5.0, "centre_eV": -4.24, "lower_mark_eV": -6.2, "upper_mark_eV": -1.8}}, "shares_within_0.3_eV_of_the_valence_band_top_percent": {"Au 5d": 61, "O 2p": 17, "Sc 3d": 3, "the rest": 19}, "shares_within_0.3_eV_of_the_conduction_band_bottom_percent": {"Sc 3d": 38, "Au 5d": 11, "O 2p": 8, "the rest": 44}, "shares_of_the_highest_filled_state_percent": {"Au 5d": 64, "O 2p": 18, "the rest": 18}, "shares_of_the_lowest_empty_state_percent": {"Au 5d": 25, "Sc 3d": 19, "O 2p": 7, "the rest": 48}}, "ground_state": {"method": "r²SCAN", "program": "our DFT code", "energy_above_hull_meV_per_atom": 17, "magnetic_order": "none"}, "notes_on_the_results": {"notes": ["The rest of the states lies in shells that aren't named, such as most elements' outer s, or in no orbital, as between the atoms. At the conduction-band bottom it is so large that the named shells are a poor description. Most metals' empty p shells aren't projected on, so their neighbours' counts and shares take in part of that weight."]}, "run_times": {"this_property": ["Our DFT code, r²SCAN single point with density of states (8 atoms, 243 k-points, 2,000-point k-mesh for the density of states): 14 s on 4 vCPUs (AMD EPYC)."]}}